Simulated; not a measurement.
{"formula": "BiIn2AlSe6", "space_group": "C2/c", "property": "spin–orbit splittings at the band edges", "method": {"name": "r²SCAN with spin–orbit coupling", "program": "dft", "known_error": "In our tests on 11 semiconductors with no atom heavier than tellurium, r²SCAN's split-off energies were typically 5% under the measured ones (in Carrier and Wei, arXiv:cond-mat/0403409), while its gaps are usually too narrow, and its spin splittings have had only one test against measurement (Sakano et al., arXiv:1205.3005)."}, "notes": ["The bands, and so the gap, were made self-consistent with spin–orbit coupling, with no atom moved.", "The crystal has an inversion, which with time reversal keeps every level twofold, so no band's spins are split.", "Coordinates of k are in the reciprocal axes of the conventional cell.", "The remaining notes are on the crystal's structure and ground state.", "Without spin–orbit coupling, the gap in r²SCAN+rVV10 of a compound of Pb, Bi or Po can be far wider than the real one, as it is in PbTe and Bi₂Te₃.", "With spin–orbit coupling a gap in r²SCAN+rVV10 is usually too narrow, so it needn't be nearer the real one than the gap without."], "caution": "The crystal's structure or ground state is in some doubt; see the notes after the results.", "structure": {"cell": {"a": 12.941, "b": 13.558, "c": 7.114, "beta": 111.82}, "sites": [["Bi", "4e", 0, 0.0926, 0.25], ["In", "8f", 0.1039, 0.4107, 0.1407], ["Al", "4e", 0, 0.8284, 0.25], ["Se", "8f", 0.1316, 0.0656, 0.6798], ["Se", "8f", 0.1309, 0.2299, 0.0687], ["Se", "8f", 0.1248, 0.4121, 0.5242]], "relaxed_in": "r²SCAN+rVV10", "starting_structure": "a calculated one from the Alexandria database"}, "values": {"r²SCAN_gap_without_the_coupling_eV": 1.47, "r²SCAN_gap_with_the_coupling_eV": 1.27, "valence_top_at": "near k = (1.04, 0.04, −0.46)", "conduction_bottom_at": "near k = (0.42, 0, 0)", "valence_spin_splitting_meV": 0, "valence_spin_splitting_coefficient_α_eV_Å": 0, "conduction_spin_splitting_meV": 0, "conduction_spin_splitting_coefficient_α_eV_Å": 0}, "ground_state": {"method": "r²SCAN+rVV10", "program": "dft", "energy_above_hull_meV_per_atom": 71, "magnetic_order": "none"}, "notes_on_the_results": {"notes": ["Without the coupling, neither edge is a threefold level that lies clear of the other bands, so no split-off energy is given.", "The remaining notes are on the crystal's structure and ground state.", "The ground state's band edges weren't searched for again with spin–orbit coupling, so its gap with that may be too wide."]}, "run_times": {"this_property": ["r²SCAN single point (20 atoms, 18 k-points): 17 s on 4 vCPUs (AMD EPYC).", "r²SCAN single point (20 atoms, 75 k-points): 13 s on 16 vCPUs (AMD EPYC).", "r²SCAN single point with band energies, 2 runs (20 atoms, 18 k-points): 15 s (bands at 30 k-points) and 25 s (bands at 61 k-points) on 16 vCPUs (AMD EPYC).", "r²SCAN single point with band energies (20 atoms, 18 k-points, bands at 10 k-points): 23 s on 4 vCPUs (AMD EPYC).", "r²SCAN+SOC single point with band energies (20 atoms, 18 k-points, with a search for the band edges over many further k-points): 26 s on 16 vCPUs (AMD EPYC).", "Together these used 24 vCPU-minutes."]}}